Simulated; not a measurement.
{"formula": "Ba3Mg2Ag4Zn2", "space_group": "P-3m1", "property": "electric field gradients and quadrupole couplings", "method": {"name": "r²SCAN", "program": "dft", "known_error": "In our tests on 74 crystals, 83 quadrupole couplings of various elements lay typically 10% from the measured ones, and within 25% four times in five, though small ones can be far off."}, "notes": ["The gradients are for atoms at rest. Vzz is the tensor's principal value of largest size. A coupling is the size of eQVzz/h, for the isotope's tabulated quadrupole moment Q (Stone, IAEA, INDC(NDS)-0833, 2021). A site's number counts its element's sites in the structure's order."], "caution": "Some of these results are doubtful; see the notes after them.", "values": {"sites": {"Ba1": {"Vzz_1e21_V_per_m2": -6.6, "asymmetry": 0.0, "isotope": "137Ba", "quadrupole_coupling_size_MHz": 37.6, "highest_NQR_line_MHz": 18.8}, "Ba2": {"Vzz_1e21_V_per_m2": -3.52, "asymmetry": 0.0, "isotope": "137Ba", "quadrupole_coupling_size_MHz": 20.1, "highest_NQR_line_MHz": 10.1}, "Mg": {"Vzz_1e21_V_per_m2": null}, "Ag1": {"Vzz_1e21_V_per_m2": 9.93, "asymmetry": 0.0}, "Ag2": {"Vzz_1e21_V_per_m2": 2.01, "asymmetry": 0.0}, "Zn": {"Vzz_1e21_V_per_m2": 6.58, "asymmetry": 0.0, "Vzz_axis": "along c", "isotope": "67Zn", "quadrupole_coupling_size_MHz": 19.4, "highest_NQR_line_MHz": 5.82}}}, "structure": {"cell": {"a": 4.686, "c": 16.965}, "sites": [["Ba", "1a", 0, 0, 0], ["Ba", "2c", 0, 0, 0.2704], ["Mg", "2d", "1/3", "2/3", 0.4424], ["Ag", "2d", "1/3", "2/3", 0.1347], ["Ag", "2d", "1/3", "2/3", 0.6045], ["Zn", "2d", "1/3", "2/3", 0.8647]], "relaxed_in": "r²SCAN", "starting_structure": "a calculated one from the Alexandria database"}, "ground_state": {"method": "r²SCAN", "program": "dft", "energy_above_hull_meV_per_atom": 88, "magnetic_order": "none"}, "notes_on_the_results": {"notes": ["In 10²¹ V/m², Vzz comes out as −0.16 (asymmetry 0.00) at Mg. That isn't given as a value, since it changes much with the k-points.", "At Ba1, Ba2, Ag1 and Ag2, a coarser mesh of k-points may change the gradient by up to a quarter, or by 0.04 × 10²¹ V/m² where it is small."]}, "run_times": {"this_property": ["r²SCAN single point with electric field gradients (11 atoms, 784 k-points): 22 s on 16 vCPUs (Intel Xeon).", "r²SCAN single point with electric field gradients (11 atoms, 324 k-points): 23 s on 4 vCPUs (AMD EPYC).", "Together these used 7.4 vCPU-minutes."]}}